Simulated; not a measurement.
{"formula": "Ba2AgTeO6", "space_group": "I4/m", "property": "electronic permittivity and Born charges", "method": {"name": "HSE06 perturbation theory, with the ions held, on the structure from r²SCAN, in its magnetic order and averaged over that order's domains", "program": "dft", "known_error": "In our tests of HSE06 on 15 magnetic insulators, beside four in which it gave no value or didn't finish, the electronic permittivity was typically 6% from the measured one, and no crystal's mean error was much over 10%, except in two compounds of Eu, whose values were 20 and 51% too high, but no tested crystal had a moment on a 4d or 5d metal."}, "notes": ["The indices and the reflectance, at normal incidence, hold well below the gap and above the vibrations, and the polarisability is by Clausius and Mossotti's relation. A single permittivity is a mean over directions, and the single index and the reflectance follow from the mean electronic permittivity. The principal indices are listed lowest first, and the birefringence is their spread.", "Tensors have x along a and y in the plane of a and b, and a Born tensor is that of the atom at its site's listed position, with a row for each direction of the field. An element's sites are numbered in the structure's order.", "The structure's stability wasn't tested in HSE06.", "The values leave out spin–orbit coupling.", "The remaining notes are on the crystal's structure and ground state.", "r²SCAN can choose the wrong magnetic order, or give one to a crystal that really has none."], "caution": "Some of these results are doubtful; see the notes after them.", "values": {"electronic_permittivity": 5.38, "refractive_index": 2.32, "principal_refractive_indices": [2.034, 2.45, 2.45], "birefringence": 0.416, "reflectance_below_the_gap": 0.158, "electronic_polarisability_Å3_per_formula_unit": 20.9, "electronic_permittivity_tensor": [[6.0, 0, 0], [0, 6.0, 0], [0, 0, 4.14]], "born_charges_e": [{"site": "Ag", "mean": 2.51, "tensor": [[3.05, -0.03, 0], [0.03, 3.05, 0], [0, 0, 1.42]]}, {"site": "Ba", "mean": 2.76, "tensor": [[2.66, 0.01, 0], [-0.01, 2.66, 0], [0, 0, 2.97]]}, {"site": "Te", "mean": 6.39, "tensor": [[7.49, -1.62, 0], [1.62, 7.49, 0], [0, 0, 4.18]]}, {"site": "O1", "mean": -2.25, "tensor": [[-2.17, 0.15, 0], [-0.15, -2.17, 0], [0, 0, -2.43]]}, {"site": "O2", "mean": -2.48, "tensor": [[-3.13, -0.76, 0], [-1.42, -2.63, 0], [0, 0, -1.67]]}]}, "structure": {"cell": {"a": 5.741, "c": 8.952}, "sites": [["Ag", "2a", 0, 0, 0], ["Ba", "4d", 0, 0.5, 0.25], ["Te", "2b", 0, 0, 0.5], ["O", "4e", 0, 0, 0.2858], ["O", "8h", 0.2197, 0.3081, 0]], "relaxed_in": "r²SCAN", "starting_structure": "a calculated one, made by putting other elements into a structure from the Materials Project or the Crystallography Open Database and relaxing it with the learned potential PET-OMat"}, "ground_state": {"method": "r²SCAN", "program": "dft", "energy_above_hull_meV_per_atom": 0, "magnetic_order": "antiferromagnetic"}, "notes_on_the_results": {"notes": ["Where the gap without exact exchange is narrow or closed, as it is here, HSE06's electronic permittivity can be far off.", "The remaining notes are on the crystal's structure and ground state.", "Without a U, the gap in r²SCAN of a compound with moments on an open d shell can be several times too narrow."]}, "run_times": {"this_property": ["HSE06 single point (20 atoms, 32 k-points, spin-polarised): 63 s on 16 vCPUs (Intel Xeon).", "HSE06 DFPT permittivity and Born charges with their ground state (20 atoms, 32 k-points, further k-points of its own for the field's response, spin-polarised): 18 min on 32 vCPUs (Intel Xeon).", "Together these used 9.7 vCPU-hours."]}}